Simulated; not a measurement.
{"subject": "A step of wet etching: the Ge–Ge bond of GeH₂(OH)–GeH₃, attacked in water by H₂O₂ with F⁻, as an oxidant, with 3 further water molecules", "context": "The cluster is a free molecule that stands for one site of germanium, with no lattice to hold it. The etchant is met in buffered HF with H₂O₂. Clusters and etchants are crossed systematically, so this needn't be a workable etch, and one step's rate isn't a film's etch rate.", "cluster_smiles": "[OH][GeH2:1][GeH3:2]", "etchant_smiles": "[OH:3][OH:4].[F-]", "numbered_atoms": "1 is the centre, 2 leaves it, and 3 or an atom like it attacks, and parts from 4. Protons on N, O, S and halogens are free to move, so the names are of the starting forms.", "total_charge": -1, "method": {"search": "A learned potential (OrbMol-v2), with a correction for the solvent that we fitted to DFT, searched at random for the complexes, intermediates and saddles, with protons passing directly or by way of the other molecules. It kept only paths on which the named etchant breaks the named bond, though a water may bind the centre too, and which leave the cluster's other bonds whole. So an attack by another of the molecules, on another bond or on a capping group may be faster. Most of that search ran on a quicker network that we taught to copy the potential, which then refined the lowest. All structures are closed shells, so no path by way of radicals, or of the solid's own electrons and holes, was searched.", "structures_and_vibrations": "B3LYP-D4 in PySCF, in a C-PCM continuum of water with SMD's radii (but at least 2 Å for metals), then converged the lowest candidates, followed each saddle downhill to both its ends by relaxations in short steps, and gave the vibrations, by differences of its forces. Its basis is def2-SVP on H to F, and def2-TZVP on heavier atoms without the main groups' f functions, with diffuse functions on N, chalcogens and halogens. Every structure, vibration and energy here is from DFT or beyond. ", "energies": "Final energies are single points by PySCF, in the def2-TZVPD basis with density fitting, in SMD's continuum of water at 25 °C, with SMD18's radii for Br and I and at least 2 Å for each metal. Elements past Kr have def2's scalar-relativistic core potentials, and there is no other relativity, no spin–orbit coupling and no counterpoise correction. The second continuum is C-PCM, with 1.2 times the van der Waals radii (1.32 Å for H, and at least 2.4 Å for metals) and no surface tensions. The values in a vacuum are on the same structures. There most ions with two or more negative charges don't bind their last electrons, which only the basis holds in. CCSD(T) is a composite estimate of its basis limit in a vacuum, with ωB97M-V's solvation energy added: Hartree–Fock in quadruple zeta, MP2's correlation extrapolated from triple and quadruple zeta (both by PySCF), and Psi4's DLPNO-CCSD(T) less its local MP2 in triple zeta, with its normal cut-offs, but for a tight one on pairs and looser ones on triples. The bases are jun-cc-pV(n+d)Z for H, B to F and Al to Cl, cc-pwCVnZ for the d block, and aug-cc-pwCVnZ less its highest diffuse shell for the heavier p block, with core potentials from Cu on. The d block's outer cores and the heavier p block's d shells are correlated, and other cores are frozen. On 14 small reactions of ours, the local approximation was 0.014 eV (0.6% of their mean size) from canonical CCSD(T) on average, and at most 0.04 eV (3%), and bound every complex a little too weakly.", "charges_and_bond_orders": "Charges, Wiberg's bond orders (both in intrinsic atomic orbitals) and frontier levels are ωB97M-V's in SMD. Atoms are numbered by their lines in that point's own structure, and angles are in degrees.", "free_energies": "A free energy adds to each method's energy the zero-point and thermal terms of a rigid rotor and harmonic oscillator, with Grimme's free-rotor entropy for soft modes, at 1 mol/L. Each state is the lowest arrangement that was found for it, with no symmetry number or entropy of conformers, so values are for one bond. Changes of conformer and of hydrogen bonds, the moves of protons away from an intermediate's centre or within the reactants' and products' complexes, and a metal's uptake of water are all taken to be fast.", "barriers_and_rates": "The barrier is the largest rise in free energy along the path, from the separate reactants, their complex, or any intermediate that is reached before that rise's top. B3LYP-D4, with estimated thermal terms, judges which minima off the path are so reached. But where such a minimum seemed deep enough to raise the barrier, and its way in lay within about 30 kJ/mol of that top, ωB97M-V at 25 °C settles it for all methods. Every method's barrier is along the path that is lowest by ωB97M-V, which needn't be its own lowest. Rates are Eyring's, with no tunnelling or recrossing. The continuum is that of pure water at 25 °C at every temperature, which is a rough stand-in for a hot or concentrated bath, and its own entropy is counted in the energy. Bringing molecules together costs a gas's entropy here, so a barrier from the separate reactants probably grows too fast with temperature, by roughly 15 kJ/mol in 100 K, and these rates give no reliable activation energy."}, "known_errors": "These calculations missed their check against measurements, in every method. On 31 measured rates of molecules in water, ωB97M-V's barriers are 13 kJ/mol (17%) off on average, which is over a hundredfold in rate. It orders 49 of 53 clearly different pairs of molecules' rates rightly, but its differences are about as far off as the measured ones are large. Against 19 etch rates of Si, Ge and their compounds, each taken as one site's barrier, it's 27 kJ/mol (30%) off, and orders only 16 of 21 clear pairs rightly, so it doesn't predict selectivities. Its 22 activation energies are 30 kJ/mol (51%) too low on average. No molecule tested an oxidation, fluoride's attack on Si, or any bond of Si or Ge but Si–O, and nothing tested HfO₂, ZrO₂, a low-k film or any III–V compound but AlN. For bonds of Ge, ωB97M-V rightly makes SiGe slower than Si in TMAH, but with a barrier 40 kJ/mol (46%) too high. That of Ge in H₂O₂ is 57 (83%) too high, which wrongly makes it slower than Si there, though it really etches far faster. In our oxidations by peroxides, ωB97M-V is on average 14 kJ/mol (about 12% of the barrier) above CCSD(T) at 100 highest saddles whose O–O is over 1.7 Å, by up to 49, but on average level with it at 292 shorter ones. So a barrier with a long O–O is probably too high, and its choice between two mechanisms with unlike O–O lengths is unreliable. The products' complex is the lowest oxidised form that was found, which may lie further steps beyond the last saddle. In our own tests, three new searches in place of the one, with an earlier and less thorough way of following them up, moved 102 barriers by 4 kJ/mol (6%) on average, 13 of them by over 10, and by at most 26. Converging and vibrating the structures again in a triple-zeta basis on every atom moved 21 smaller cases' barriers by 1.2 kJ/mol (1.4%) on average, and by at most 4. The forces leave out the grid's response. Adding it, on a finer grid, moved 34 structures' free energies by 0.3 kJ/mol on average (0.4% of a typical barrier), and by at most 3.", "separate_reactants": {"about": "The zero of every level is the cluster alone at 1 mol/L, and the etchant together with its waters at 1 mol/L, each in the continuum. That leaves out the coming together of F⁻ and H₂O₂ from a dilute bath, whose free energy is −6 kJ/mol by ωB97M-V at 1 mol/L, from three waters round each. The etchant's waters are arranged as in a further search, for forms with fewer hydrogen bonds, whose softer vibrations lower the free energy. ", "cluster": {"centre": "Ge2", "centre's_charge": 0.71, "centre's_neighbours": [{"atoms": "Ge2–Ge3", "group": "GeH₃, which leaves", "length_ang": 2.438, "bond_order": 0.96, "charge": 0.25}, {"atoms": "Ge2–O1", "group": "OH", "length_ang": 1.837, "bond_order": 0.73, "charge": -0.9, "hydrogen_bonds_accepted": 0, "angle_from_the_leaving_atom": 110}, {"atoms": "Ge2–H5", "group": "H", "length_ang": 1.545, "bond_order": 0.93, "charge": -0.11, "angle_from_the_leaving_atom": 113}, {"atoms": "Ge2–H6", "group": "H", "length_ang": 1.539, "bond_order": 0.95, "charge": -0.1, "angle_from_the_leaving_atom": 114}], "highest_filled_eV": -9.608, "lowest_empty_eV": 1.107}, "etchant_with_its_waters": {"molecules": "H₂O₂ + F⁻ + 3 H₂O", "highest_filled_eV": -10.671, "imaginary_modes_counted_as_real_per_cm": ["10i"]}}, "mechanism": "oxidation in one step", "lowest_path_found": [{"point": "the reactants' complex", "molecules": "Ge₂H₆O + H₂O₂ + F⁻ + 3 H₂O", "free_energy_at_25_C_kJ_per_mol": {"ωB97M-V": 26.2, "PBE0-D3(BJ)": 22.0, "r²SCAN-D4": 17.9, "LC-ωPBE-D3(BJ)": 29.4, "ωB97M-V in C-PCM": 29.7}, "energy_without_thermal_terms_by_ωB97M-V_kJ_per_mol": -51.3, "centre": "Ge2", "centre's_charge": 0.69, "centre's_neighbours": [{"atoms": "Ge2–Ge3", "group": "GeH₃, which leaves", "length_ang": 2.438, "bond_order": 0.96, "charge": 0.24}, {"atoms": "Ge2–O1", "group": "OH", "length_ang": 1.833, "bond_order": 0.73, "charge": -0.86, "hydrogen_bonds_accepted": 1, "angle_from_the_leaving_atom": 110}, {"atoms": "Ge2–H11", "group": "H", "length_ang": 1.543, "bond_order": 0.93, "charge": -0.1, "angle_from_the_leaving_atom": 113}, {"atoms": "Ge2–H12", "group": "H", "length_ang": 1.54, "bond_order": 0.95, "charge": -0.09, "angle_from_the_leaving_atom": 113}], "imaginary_modes_counted_as_real_per_cm": ["35i"]}, {"point": "saddle 1", "what": "Between the two ends of its descents, Ge2–O4 forms, Ge3–O4 forms, Ge2–Ge3 breaks, O4–O5 breaks and H23 moves from F6 to O5.", "unstable_mode_per_cm": "489i", "that_mode_mostly_changes": ["O4–O5", "Ge3–O4"], "free_energy_at_25_C_kJ_per_mol": {"ωB97M-V": 150.1, "PBE0-D3(BJ)": 131.4, "r²SCAN-D4": 100.0, "LC-ωPBE-D3(BJ)": 176.1, "ωB97M-V in C-PCM": 128.7}, "energy_without_thermal_terms_by_ωB97M-V_kJ_per_mol": 80.1, "centre": "Ge2", "centre's_charge": 0.86, "centre's_neighbours": [{"atoms": "Ge2–Ge3", "group": "GeH₃, which leaves", "length_ang": 2.604, "bond_order": 0.66, "charge": 0.15}, {"atoms": "Ge2–O1", "group": "OH", "length_ang": 1.903, "bond_order": 0.59, "charge": -0.88, "hydrogen_bonds_accepted": 1, "angle_from_the_leaving_atom": 151}, {"atoms": "Ge2–O4", "group": "O(O)", "length_ang": 1.91, "bond_order": 0.56, "charge": -0.56, "hydrogen_bonds_accepted": 0, "angle_from_the_leaving_atom": 67}, {"atoms": "Ge2–H11", "group": "H", "length_ang": 1.561, "bond_order": 0.86, "charge": -0.16, "angle_from_the_leaving_atom": 93}, {"atoms": "Ge2–H12", "group": "H", "length_ang": 1.547, "bond_order": 0.9, "charge": -0.13, "angle_from_the_leaving_atom": 103}], "other_changing_bonds": [{"atoms": "Ge3–O4", "length_ang": 2.546, "bond_order": 0.2}, {"atoms": "O4–O5", "length_ang": 1.639, "bond_order": 0.78}, {"atoms": "O5–H23", "length_ang": 1.382, "bond_order": 0.28}, {"atoms": "F6–H23", "length_ang": 1.026, "bond_order": 0.54}]}, {"point": "the products' complex", "molecules": "Ge₂H₆O₂ + F⁻ + 4 H₂O", "free_energy_at_25_C_kJ_per_mol": {"ωB97M-V": -336.8, "PBE0-D3(BJ)": -325.0, "r²SCAN-D4": -338.8, "LC-ωPBE-D3(BJ)": -330.7, "ωB97M-V in C-PCM": -341.5}, "energy_without_thermal_terms_by_ωB97M-V_kJ_per_mol": -423.4, "centre": "Ge2", "centre's_charge": 1.16, "centre's_neighbours": [{"atoms": "Ge2–Ge3", "group": "GeH₃(O), which leaves", "length_ang": 3.257, "bond_order": 0, "charge": 0.81}, {"atoms": "Ge2–O1", "group": "OH", "length_ang": 1.8, "bond_order": 0.77, "charge": -0.88, "hydrogen_bonds_accepted": 1}, {"atoms": "Ge2–O5", "group": "O(Ge)", "length_ang": 1.806, "bond_order": 0.74, "charge": -0.93, "hydrogen_bonds_accepted": 1}, {"atoms": "Ge2–H11", "group": "H", "length_ang": 1.532, "bond_order": 0.91, "charge": -0.11}, {"atoms": "Ge2–H12", "group": "H", "length_ang": 1.531, "bond_order": 0.92, "charge": -0.1}]}], "barrier": {"at_25_C_kJ_per_mol": {"ωB97M-V": 150.1, "PBE0-D3(BJ)": 131.4, "r²SCAN-D4": 100.0, "LC-ωPBE-D3(BJ)": 176.1, "ωB97M-V in C-PCM": 128.7}, "range_over_the_methods_kJ_per_mol": 76.1, "that_range_as_percent_of_ωB97M-V's_barrier": 51, "by_ωB97M-V_it_runs": "from the separate reactants to saddle 1", "its_parts_by_ωB97M-V_kJ_per_mol": {"energy_in_a_vacuum": 0.0, "the_continuum": 80.1, "zero_point_energy": 3.7, "thermal_enthalpy": -6.8, "minus_T_times_entropy": 73.1}, "the_same_rise_by_the_structures'_B3LYP-D4_kJ_per_mol": 131.9}, "rates": [{"celsius": 25, "barrier_by_ωB97M-V_kJ_per_mol": 150.1, "log10_of_the_rate_per_second_with_1_mol_per_L_of_etchant_with_its_parts_together": {"ωB97M-V": -13.5, "PBE0-D3(BJ)": -10.2, "r²SCAN-D4": -4.7, "LC-ωPBE-D3(BJ)": -18.1, "ωB97M-V in C-PCM": -9.8}}, {"celsius": 80, "barrier_by_ωB97M-V_kJ_per_mol": 163.0, "log10_of_the_rate_per_second_with_1_mol_per_L_of_etchant_with_its_parts_together": {"ωB97M-V": -11.2, "PBE0-D3(BJ)": -8.5, "r²SCAN-D4": -3.8, "LC-ωPBE-D3(BJ)": -15.1, "ωB97M-V in C-PCM": -8.1}}], "another_path": {"mechanism": "oxidation in several steps", "points": ["the reactants' complex", {"point": "held point 1", "what": "No lower saddle was found for this part, in which Ge2–O5 forms and H10 moves from F6 to O1. In its place this is the structure relaxed with Ge2–O5 held apart, from which DFT falls to the bonded side when it's let go.", "force_left_on_that_bond_eV_per_ang": 0.08, "free_energy_at_25_C_kJ_per_mol": {"ωB97M-V": 100.8, "PBE0-D3(BJ)": 96.3, "r²SCAN-D4": 96.3, "LC-ωPBE-D3(BJ)": 100.9, "ωB97M-V in C-PCM": 110.6}, "energy_without_thermal_terms_by_ωB97M-V_kJ_per_mol": 43.5, "centre": "Ge2", "centre's_charge": 0.68, "centre's_neighbours": [{"atoms": "Ge2–Ge3", "group": "GeH₃, which leaves", "length_ang": 2.439, "bond_order": 0.97, "charge": 0.25}, {"atoms": "Ge2–O1", "group": "OH", "length_ang": 1.858, "bond_order": 0.68, "charge": -0.81, "hydrogen_bonds_accepted": 1, "angle_from_the_leaving_atom": 108}, {"atoms": "Ge2–O5", "group": "O(O)", "length_ang": 3.457, "bond_order": 0, "charge": -0.61, "hydrogen_bonds_accepted": 2, "angle_from_the_leaving_atom": 75}, {"atoms": "Ge2–H11", "group": "H", "length_ang": 1.536, "bond_order": 0.95, "charge": -0.08, "angle_from_the_leaving_atom": 115}, {"atoms": "Ge2–H12", "group": "H", "length_ang": 1.54, "bond_order": 0.94, "charge": -0.1, "angle_from_the_leaving_atom": 115}]}, {"point": "intermediate 1", "what": "an adduct", "molecules": "Ge₂H₈O₃ + F⁻ + 3 H₂O", "free_energy_at_25_C_kJ_per_mol": {"ωB97M-V": 44.1, "PBE0-D3(BJ)": 44.6, "r²SCAN-D4": 39.4, "LC-ωPBE-D3(BJ)": 50.1, "ωB97M-V in C-PCM": 38.2}, "energy_without_thermal_terms_by_ωB97M-V_kJ_per_mol": -22.6, "centre": "Ge2", "centre's_charge": 0.67, "centre's_neighbours": [{"atoms": "Ge2–Ge3", "group": "GeH₃, which leaves", "length_ang": 2.435, "bond_order": 0.97, "charge": 0.25}, {"atoms": "Ge2–O1", "group": "OH₂", "length_ang": 2.453, "bond_order": 0.19, "charge": -0.79, "hydrogen_bonds_accepted": 0, "angle_from_the_leaving_atom": 87}, {"atoms": "Ge2–O5", "group": "O(O)", "length_ang": 1.931, "bond_order": 0.56, "charge": -0.56, "hydrogen_bonds_accepted": 0, "angle_from_the_leaving_atom": 101}, {"atoms": "Ge2–H11", "group": "H", "length_ang": 1.536, "bond_order": 0.94, "charge": -0.1, "angle_from_the_leaving_atom": 119}, {"atoms": "Ge2–H12", "group": "H", "length_ang": 1.536, "bond_order": 0.94, "charge": -0.1, "angle_from_the_leaving_atom": 119}], "imaginary_modes_counted_as_real_per_cm": ["20i", "2i"]}, {"point": "saddle 2", "what": "Between the two ends of its descents, Ge2–O4 forms, Ge3–O5 forms, Ge2–Ge3 breaks and O4–O5 breaks.", "unstable_mode_per_cm": "528i", "that_mode_mostly_changes": ["O4–O5", "Ge3–O5"], "free_energy_at_25_C_kJ_per_mol": {"ωB97M-V": 156.5, "PBE0-D3(BJ)": 138.0, "r²SCAN-D4": 100.7, "LC-ωPBE-D3(BJ)": 185.8, "ωB97M-V in C-PCM": 140.0}, "energy_without_thermal_terms_by_ωB97M-V_kJ_per_mol": 98.1, "centre": "Ge2", "centre's_charge": 0.82, "centre's_neighbours": [{"atoms": "Ge2–Ge3", "group": "GeH₃(O), which leaves", "length_ang": 2.599, "bond_order": 0.63, "charge": 0.31}, {"atoms": "Ge2–O1", "group": "OH", "length_ang": 1.965, "bond_order": 0.5, "charge": -0.82, "hydrogen_bonds_accepted": 1, "angle_from_the_leaving_atom": 91}, {"atoms": "Ge2–O4", "group": "OH(O)", "length_ang": 3.257, "bond_order": 0.07, "charge": -0.6, "hydrogen_bonds_accepted": 2, "angle_from_the_leaving_atom": 87}, {"atoms": "Ge2–O5", "group": "O(Ge)(O)", "length_ang": 1.935, "bond_order": 0.56, "charge": -0.56, "hydrogen_bonds_accepted": 1, "angle_from_the_leaving_atom": 61}, {"atoms": "Ge2–H11", "group": "H", "length_ang": 1.538, "bond_order": 0.92, "charge": -0.11, "angle_from_the_leaving_atom": 122}, {"atoms": "Ge2–H12", "group": "H", "length_ang": 1.54, "bond_order": 0.92, "charge": -0.12, "angle_from_the_leaving_atom": 121}], "other_changing_bonds": [{"atoms": "Ge3–O5", "length_ang": 2.363, "bond_order": 0.28}, {"atoms": "O4–O5", "length_ang": 1.745, "bond_order": 0.65}], "other_imaginary_modes_counted_as_real_per_cm": ["20i"]}, "the products' complex"], "barrier_at_25_C_kJ_per_mol": {"ωB97M-V": 156.5, "PBE0-D3(BJ)": 138.0, "r²SCAN-D4": 100.7, "LC-ωPBE-D3(BJ)": 185.8, "ωB97M-V in C-PCM": 140.0}}, "net_reaction": {"about": "That bond's reaction with the neutral reagent, between separate molecules in the continuum with no explicit water, each at 1 mol/L but for water, which is pure. The path's own products may differ from these, as by taking up water. Against eight measured equilibria, ωB97M-V's net reactions are 28 kJ/mol (109%) too favourable for the four in which HF replaces a borate's OH, and 6 (47%) off on average for the rest.", "smiles": "OO + [OH][GeH2][GeH3] >> O + [OH][GeH2][O][GeH3]", "free_energy_at_25_C_kJ_per_mol": {"ωB97M-V": -370.8, "PBE0-D3(BJ)": -354.2, "r²SCAN-D4": -364.3, "LC-ωPBE-D3(BJ)": -369.0, "CCSD(T)": -378.1, "ωB97M-V in C-PCM": -367.5}, "energy_without_thermal_terms_by_ωB97M-V_kJ_per_mol": -385.3}, "other_saddles_or_held_points": {"about": "These are the structures' own B3LYP-D4 energies, with no thermal terms, above the reactants' complex. None is on the paths above.", "list": [{"between": ["the reactants' complex", "an adduct"], "is_a_saddle": true, "energy_kJ_per_mol": 70.0, "changing_bonds_ang": ["Ge–O 2.39", "O–H 1.27", "F–H 1.06", "O–H 1.32", "O–H 1.16"]}, {"between": ["the reactants' complex", "an adduct"], "is_a_saddle": true, "energy_kJ_per_mol": 92.7, "changing_bonds_ang": ["Ge–O 2.16", "F–H 1.12", "O–H 1.34", "O–H 1.11", "O–H 1.23"]}, {"between": ["the products' complex", "an adduct"], "is_a_saddle": true, "energy_kJ_per_mol": 116.9, "changing_bonds_ang": ["Ge–Ge 2.55", "Ge–O 2.00", "Ge–O 2.48", "O–O 1.64", "O–H 1.22", "F–H 1.13"]}]}, "starts_in_the_search": 7650, "series": ["Ge–GeH₃, with H or OH on the centre, in which what changes is the number of OH groups on the centre", "MH₂(OH)–M′H₃, in which what changes is the elements M and M′", "GeH₂(OH)–GeH₃ with each etchant"], "structures_ang": {"the separate cluster": ["O 1.021 1.671 0.957", "Ge -0.526 0.808 0.470", "Ge 0.019 -1.160 -0.861", "H 1.632 1.067 1.407", "H -1.287 0.465 1.771", "H -1.271 1.908 -0.305", "H 0.928 -2.103 -0.048", "H -1.270 -1.915 -1.242", "H 0.755 -0.741 -2.148"], "the reactants' complex": ["O 1.534 -0.278 -0.002", "Ge 1.094 -2.049 -0.166", "Ge -1.257 -2.256 -0.779", "O 0.722 2.356 -1.825", "O 1.230 1.080 -2.271", "F -0.152 1.030 1.522", "O 1.488 3.055 0.870", "O -1.548 1.661 -0.587", "O -0.876 -0.977 3.045", "H 0.910 0.195 0.613", "H 1.439 -2.727 1.177", "H 2.053 -2.531 -1.270", "H -1.553 -3.694 -1.253", "H -1.588 -1.278 -1.923", "H -2.171 -1.937 0.420", "H -0.184 2.125 -1.465", "H 1.388 0.580 -1.413", "H 0.897 2.352 1.228", "H 1.407 2.922 -0.095", "H -1.087 1.372 0.248", "H -1.929 0.852 -0.962", "H -0.612 -0.212 2.470", "H -1.205 -1.640 2.420"], "saddle 1": ["O 1.523 1.393 0.910", "Ge 0.244 1.765 -0.449", "Ge -1.696 1.014 -2.016", "O 0.467 -0.003 -1.137", "O 1.769 -0.883 -0.672", "F 2.618 -1.740 -2.755", "O -1.617 -0.986 1.586", "O 0.356 -2.682 0.763", "O 0.127 0.544 3.021", "H 2.035 0.616 0.617", "H -0.727 2.435 0.573", "H 1.000 2.808 -1.306", "H -2.531 2.322 -2.212", "H -1.467 0.469 -3.451", "H -2.680 0.023 -1.333", "H -0.256 1.330 3.438", "H 1.289 -1.593 -0.160", "H -1.897 -0.467 0.815", "H -1.049 -0.371 2.119", "H -0.414 -2.122 1.042", "H -0.024 -3.379 0.206", "H 0.685 0.895 2.267", "H 2.246 -1.388 -1.866"], "the products' complex": ["O -1.782 -0.151 -0.849", "Ge -2.045 1.486 -0.149", "Ge -0.403 1.453 2.663", "O 2.006 -1.516 0.338", "O -0.621 1.854 0.899", "F 0.183 -0.147 -2.504", "O -0.702 -1.898 1.056", "O 1.588 1.074 -0.628", "O 1.321 -2.444 -2.209", "H -1.038 -0.151 -1.528", "H -2.019 2.542 -1.258", "H -3.304 1.379 0.716", "H -0.240 2.803 3.381", "H 0.871 0.601 2.750", "H -1.656 0.695 3.132", "H 1.882 -1.959 -0.533", "H 0.873 1.418 -0.046", "H -1.127 -1.300 0.401", "H 0.259 -1.785 0.882", "H 1.940 -0.560 0.105", "H 1.092 0.664 -1.385", "H 2.043 -2.499 -2.851", "H 0.879 -1.561 -2.384"], "held point 1": ["O -1.246 -1.611 -1.677", "Ge 0.023 -0.782 -0.602", "Ge -1.029 1.173 0.407", "O 2.852 1.751 0.105", "O 2.535 0.798 1.172", "F -1.484 -0.880 -3.972", "O -3.624 -1.544 -0.334", "O 1.554 2.205 3.126", "O 3.642 -1.451 0.470", "H -1.387 -1.175 -3.006", "H 1.135 -0.479 -1.617", "H 0.461 -1.870 0.396", "H -1.139 1.001 1.933", "H -0.212 2.441 0.098", "H -2.446 1.340 -0.180", "H 2.004 1.848 -0.359", "H 1.925 1.657 2.354", "H -2.132 -1.632 -1.233", "H -4.409 -1.763 -0.860", "H 0.593 2.162 3.014", "H -3.731 -0.605 -0.113", "H 3.194 -0.576 0.729", "H 2.920 -2.009 0.148"], "intermediate 1": ["O 0.216 -1.294 -0.552", "Ge 2.132 -0.397 0.689", "Ge 0.540 1.046 1.835", "O 4.090 1.456 1.323", "O 3.764 0.069 1.608", "F -0.907 0.514 -2.029", "O -2.078 -1.648 1.035", "O -1.310 -0.378 -4.428", "O -2.991 0.420 -0.516", "H -0.175 -0.589 -1.145", "H 2.547 -0.038 -0.746", "H 2.236 -1.875 1.093", "H -0.360 1.801 0.841", "H -0.353 0.210 2.774", "H 1.305 2.076 2.694", "H 3.668 1.934 2.060", "H -1.150 -0.051 -3.498", "H -0.524 -1.528 0.053", "H -2.473 -0.880 0.548", "H -1.117 -1.327 -4.393", "H -1.829 -1.288 1.900", "H -3.038 1.256 -0.028", "H -2.193 0.512 -1.118"], "saddle 2": ["O -3.151 1.243 0.239", "Ge -1.463 0.356 -0.234", "Ge -0.094 2.291 0.831", "O 1.377 -0.826 -1.304", "O 0.466 0.350 -0.393", "F -5.190 0.252 -0.537", "O 1.330 -1.154 1.854", "O 3.723 0.434 -0.765", "O 0.764 -3.174 -0.118", "H -4.308 0.672 -0.192", "H -1.825 0.328 -1.728", "H -1.690 -0.964 0.528", "H -1.201 2.965 1.694", "H 0.342 3.315 -0.236", "H 1.080 1.999 1.782", "H 1.028 -0.599 -2.182", "H 2.888 -0.049 -0.992", "H -3.214 1.431 1.189", "H 1.198 -2.013 1.408", "H 4.434 -0.177 -1.006", "H 1.069 -0.520 1.151", "H 0.970 -2.359 -0.648", "H 1.467 -3.802 -0.341"]}, "run_times": ["search by a learned potential (OrbMol-v2) plus a model of solvation, 2 runs (14 to 23 atoms): 355 to 1,101 s each on 16 vCPUs (AMD EPYC, Intel Xeon).", "convergence of saddles, with the descents to their ends, by B3LYP-D4 in C-PCM water, in PySCF, 8 runs (23 atoms): 76 to 1,135 s each on 8 vCPUs (AMD EPYC).", "relaxation of the lowest candidates by B3LYP-D4 in C-PCM water, in PySCF, 3 runs (23 atoms): 339 to 670 s each on 8 vCPUs (AMD EPYC, Intel Xeon).", "vibrations by B3LYP-D4 in C-PCM water, in PySCF, 6 runs (23 atoms): 502 to 1,034 s each on 16 vCPUs (AMD EPYC).", "def2-TZVPD single points in PySCF, in four functionals in SMD water, and in ωB97M-V also in C-PCM and a vacuum, 12 runs (3 to 23 atoms): 18 to 1,001 s each on 4 vCPUs (AMD EPYC, Intel Xeon).", "search by a learned potential (OrbMol-v2) plus a model of solvation, 4 runs (3 to 10 atoms): 10 to 176 s each on 4 vCPUs (AMD EPYC).", "relaxation of the lowest candidates by B3LYP-D4 in C-PCM water, in PySCF, 5 runs (3 to 14 atoms): 17 to 186 s each on 4 vCPUs (AMD EPYC).", "vibrations by B3LYP-D4 in C-PCM water, in PySCF, 5 runs (3 to 14 atoms): 7 to 247 s each on 4 vCPUs (AMD EPYC)."]}